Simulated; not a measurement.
{"formula": "Pd2PtZn4", "space_group": "Cmmm", "property": "plasma frequency and Fermi velocity", "method": {"name": "r²SCAN", "program": "The DFT code and BoltzTraP2 26.3.1", "known_error": "In our tests on 28 metals, its plasma frequencies missed the measured ones by 13% in the median and were mostly too high, most of all in the magnets Fe and FeSn, at 1.7 and 2.6 times the measured."}, "notes": ["BoltzTraP2 interpolated the bands from 5888 irreducible k-points. The sums over the Fermi surface are at 300 K, without spin–orbit coupling. The plasma frequency is Drude's, unscreened. All electrons are taken to have one mean free path λ, which isn't calculated. Correlations that make electrons heavier are left out."], "structure": {"cell": {"a": 5.877, "b": 8.532, "c": 4.267}, "sites": [["Pd", "4i", 0, 0.2622, 0], ["Pt", "2c", 0.5, 0, 0.5], ["Zn", "4f", 0.25, 0.25, 0.5], ["Zn", "4g", 0.2243, 0, 0]], "relaxed_in": "r²SCAN", "starting_structure": "a calculated one from the Alexandria database"}, "values": {"plasma_frequency_eV": 5.21, "rms_fermi_velocity_1e5_m_per_s": 7.6, "resistivity_times_mean_free_path_1e-16_ohm_m2": 14.7, "lowest_plasma_frequency_eV": 4.11, "highest_plasma_frequency_eV": 5.71, "resistivity_times_mean_free_path_along_best_axis_1e-16_ohm_m2": 12.3, "resistivity_times_mean_free_path_along_worst_axis_1e-16_ohm_m2": 22.8}, "ground_state": {"method": "r²SCAN", "program": "dft", "energy_above_hull_meV_per_atom": 55, "magnetic_order": "none"}, "notes_on_the_results": {"notes": ["The plasma frequency is 5.71 eV along c, 5.66 along b and 4.11 along a, with a root mean square of 5.21. On their own k-mesh, these sums have 0.27 states per eV and atom at the Fermi level.", "The resistivity times λ is 12.3 × 10⁻¹⁶ Ω m² along b, 12.7 along c and 22.8 along a, with a harmonic mean of 14.7."]}, "run_times": {"this_property": ["r²SCAN single point with band energies (7 atoms, 420 k-points, bands at 120 k-points): 17 s on 4 vCPUs (AMD EPYC).", "r²SCAN single point with band energies, 12 runs (7 atoms, 420 k-points): from 9 s (bands at 320 k-points) to 19 s (bands at 1,472 k-points) on 16 vCPUs (AMD EPYC), summing to 2.7 min.", "BoltzTraP2, band interpolation and Boltzmann transport, 4 runs (7 atoms, 4 bands): from 11 s (120 irreducible k-points) to 35 s (2,120 irreducible k-points) on 4 vCPUs (AMD EPYC), summing to 72 s.", "BoltzTraP2, band interpolation and Boltzmann transport (7 atoms, 4 bands, 5,888 irreducible k-points): 5.2 min on 32 vCPUs (AMD EPYC).", "Together these used 3.6 vCPU-hours."]}}